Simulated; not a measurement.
{"formula": "LaSeF", "space_group": "P-6m2", "property": "spin–orbit splittings at the band edges", "method": {"name": "r²SCAN with spin–orbit coupling", "program": "dft", "known_error": "In our tests on 11 semiconductors with no atom heavier than tellurium, r²SCAN's split-off energies were typically 5% under the measured ones (in Carrier and Wei, arXiv:cond-mat/0403409), while its gaps are usually too narrow, and its spin splittings have had only one test against measurement (Sakano et al., arXiv:1205.3005)."}, "notes": ["The bands, and so the gap, were made self-consistent with spin–orbit coupling, with no atom moved.", "The remaining notes are on the crystal's structure and ground state.", "The gap in r²SCAN is typically 20 to 30% too narrow, by our tests."], "caution": "The crystal's structure or ground state is in some doubt; see the notes after the results.", "structure": {"cell": {"a": 4.199, "c": 4.206}, "sites": [["La", "1a", 0, 0, 0], ["Se", "1d", "1/3", "2/3", 0.5], ["F", "1e", "2/3", "1/3", 0]], "relaxed_in": "r²SCAN", "starting_structure": "a calculated one from the Alexandria database"}, "values": {"r²SCAN_gap_without_the_coupling_eV": 1.73, "r²SCAN_gap_with_the_coupling_eV": 1.59, "valence_top_at": "Γ", "conduction_bottom_at": "Γ", "valence_split_off_energy_eV": 0.44, "valence_spin_splitting_meV": 0, "valence_spin_splitting_coefficient_α_eV_Å": "under 0.05", "conduction_spin_splitting_meV": 0, "conduction_spin_splitting_coefficient_α_eV_Å": "under 0.05"}, "measured": ["Measured on LaSeF (P4/nmm): band gap 2.3 eV (powder, diffuse reflectance).", "Measured on LaSeF (P4/nmm): band gap 2.2 eV."], "ground_state": {"method": "r²SCAN", "program": "dft", "energy_above_hull_meV_per_atom": 16, "magnetic_order": "none"}, "notes_on_the_results": {"notes": ["Without the coupling, the valence edge at Γ has three levels within 158 meV. With it, the second pair of levels there lies 84 meV lower than the first, and the third 504 meV lower. That fits one threefold level which the crystal field has split, with a split-off energy of 441 meV, though the levels' orbitals weren't examined.", "Without the coupling, the conduction edge isn't a threefold level that lies clear of the other bands, so it gets no split-off energy.", "Spins at the valence edge: the band's two branches lie within 1 meV of each other. Near Γ they have no splitting that is linear in k, or one with a coefficient under 0.05 eV Å. The fit gives about 0.010, which is too small to be resolved here.", "Spins at the conduction edge: the band's two branches lie within 1 meV of each other. Near Γ they have no splitting that is linear in k, or one with a coefficient under 0.05 eV Å.", "The remaining notes are on the crystal's structure and ground state.", "The crystal lies 16 meV per atom above another structure of this formula, one from the Materials Project in space group P6_3/mmc."]}, "run_times": {"this_property": ["r²SCAN+SOC single point with band energies (3 atoms, 6×6×6 k-mesh, with a search for the band edges over many further k-points): 16 s on 4 vCPUs (AMD EPYC)."]}}